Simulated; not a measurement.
{"title": "OH* + H* → O* + H₂(g), at two bonded surface atoms (In–OH and N–H) on InN(10-10)", "sort": "elimination from an adsorbed fragment", "process": "epitaxy on InN from the vapour, or its doping, pretreatment or contamination", "equation": "OH* + H* → O* + H₂(g)", "surface": "InN(10-10): the unreconstructed m-plane. It is clean but for the reacting site. The site is two bonded surface atoms (In and N), of which the first bears OH and the second H. In the equation, * marks a group on the surface.", "series": [{"series": "elimination from an adsorbed fragment, as the crystal changes (reaction: OH* + H* → O* + H₂(g); face: (10-10); cover of the other sites: none; site: two bonded surface atoms)", "what_changes": "the crystal", "here": "InN, at two bonded surface atoms (In–OH and N–H)"}, {"series": "elimination from an adsorbed fragment, as the reaction changes (crystal: InN; face: (10-10); cover of the other sites: none; site: two bonded surface atoms)", "what_changes": "the reaction", "here": "OH* + H* → O* + H₂(g), at two bonded surface atoms (In–OH and N–H)"}], "method": {"slab": "The slab has 6 atomic layers, and was built at the bulk's r²SCAN+rVV10 lattice constants. Its lowest two layers are held, as is the underside's ending of H. The top's reconstruction and cover were chosen, and weren't tested against others. For this record DFT relaxed all but the 48 held atoms of the slab's 115 (In₄₈N₄₈H₁₈O), in a periodic cell of 14.15 by 11.41 Å at 90° (1.61 nm²) that is 25 Å high.", "dft": "Plane-wave PAW DFT in our DFT code, with a cutoff of 540 eV (around which the plane waves fade out), a 2×2 mesh of k-points shifted from Γ by 0.5 and 0.5 of a step, Gaussian smearing of 0.02 eV and a dipole correction. Each gas is one molecule in a box, at the same cutoff. Structures were converged on r²SCAN+rVV10's own forces, to 0.03 eV/Å unless a doubt says otherwise, by our optimiser, in which a learned potential only chooses the next point. Each energy is then a single point with a search for lower electronic states, magnetic ones included. The values in HSE06-D3(BJ), rev-vdW-DF2 and RPBE are such single points on r²SCAN+rVV10's structures, and not those methods' own minima or saddles. RPBE has no dispersion term, so can put a state that dispersion binds, as it does a large adsorbed molecule, far too high.", "search": "Paths were searched with the potential PET-MAD (PET-MAD-S 1.6, learned from r²SCAN without spin), with D3(BJ) added. From 2 choices of reacting atoms it relaxed 96 poses with the bonds half made, tried to climb from 5 of them to saddles, and drove the bonds from 10 other starts, and found 9 paths, repeats included. The choices were of these sorts: the group's H leaves with the other site's H; the group's H leaves with the other site's H, and its O atom bonds to that site. 2 of the lowest paths were then tried in DFT. The record gives one that runs downhill from the gas if there is one, and otherwise the lowest, preferring those without side reactions. Each saddle has a negative curvature in DFT, and was followed down on both sides. A lower path, or another reaction altogether, may exist.", "zero_point_terms": "They are harmonic, from the vibrations of 7 atoms at and around the reacting bonds, with all the others held. Each is for r²SCAN+rVV10's own states, and needn't suit a method whose value is between others.", "warnings": "The optimiser's points go through the program's interface for dynamics, which can warn of a trajectory's energy whenever the search jumps to an unrelated structure. A real change of electronic state at a given structure shows against its single point, and is then listed as a doubt."}, "known_errors": ["This sort of step hasn't been checked against measurements. Where 17 of our saddles' energies from the gas were set against experiments, mostly for small molecules on silicon and metals, r²SCAN+rVV10 was off by 0.38 eV on average (70% of their mean size), and too low in 16. On the same structures the error was 0.30 eV (55%) in rev-vdW-DF2, 0.28 eV (51%) in RPBE.", "In 94 random steps of this kind, a second search with two to four times the tries found a path more than 0.1 eV lower, or one with no barrier, in 6, where barriers averaged 1.0 eV. Six slower ones hadn't ended, and neither search can find a mechanism that wasn't among its routes.", "On our structures, mostly of non-metals, VASP's single points repeated 133 of r²SCAN+rVV10's barriers to 0.008 eV on average (1% of their mean size), and 159 reaction energies to 0.012 eV (1%). A finer k-mesh moved such values by under 0.01 eV on average (under 1%), and by 0.17 eV at most.", "Energies are electronic ones, extrapolated to no smearing, with no zero-point, thermal or entropy terms and no spin–orbit coupling. They hold for this slab and coverage, and the slab's size wasn't varied for this case."], "doubts": ["Some of these results are doubtful; see the notes after them."], "reacting_bonds": {"site_and_mechanism": "the group's H leaves with the other site's H", "bonds_to_form": ["H115–H113"], "bonds_to_break": ["O114–H115", "N6–H113"]}, "outcome": "One saddle was found on the path.", "values": [{"quantity": "barrier", "definition": "The energy of the saddle less that of the surface before the step.", "eV": {"r²SCAN+rVV10": 4.92, "HSE06-D3(BJ)": 5.29, "rev-vdW-DF2": 4.81, "RPBE": 4.83}, "agreement": "The slab's 3 methods with dispersion span 0.48 eV, or 10% of r²SCAN+rVV10's value.", "zero_point_term_to_add_eV": {"r²SCAN+rVV10": -0.28}}, {"quantity": "reverse barrier", "definition": "The energy of the saddle less that of the path's end.", "eV": {"r²SCAN+rVV10": 0.26, "HSE06-D3(BJ)": 0.32, "rev-vdW-DF2": 0.16, "RPBE": 0.34}, "agreement": "The slab's 3 methods with dispersion span 0.16 eV, or 62% of r²SCAN+rVV10's value.", "zero_point_term_to_add_eV": {"r²SCAN+rVV10": -0.02}}, {"quantity": "reaction energy", "definition": "The energy of the products apart less that of the surface before the step. It's negative where the step releases energy. The surface after was relaxed from this path's end, and may not be in its lowest form.", "eV": {"r²SCAN+rVV10": 4.77, "HSE06-D3(BJ)": 5.12, "rev-vdW-DF2": 4.72, "RPBE": 4.45}, "agreement": "The slab's 3 methods with dispersion agree on the sign, and span 0.40 eV, or 8% of r²SCAN+rVV10's value. RPBE, without dispersion, has the same sign as r²SCAN+rVV10.", "zero_point_term_to_add_eV": {"r²SCAN+rVV10": -0.33}}, {"quantity": "reaction energy to the lowest product found", "definition": "The same equation's energy, to the lowest product of a separate search over sites and conformers, which a learned potential proposed and DFT relaxed. No path to that product was calculated. This case's series take this value. Its route or site, before it relaxed: the group's H leaves with the other site's H, and its O atom bonds to that site. In it N6 is bonded to O114, In27, In26 and In2; O114 is bonded to N6 and In2. Its total moment in r²SCAN+rVV10 is 0.0 μB, unlike that of the surface after the step.", "eV": {"r²SCAN+rVV10": 4.47, "HSE06-D3(BJ)": 4.52, "rev-vdW-DF2": 4.1, "RPBE": 3.99}, "agreement": "The slab's 3 methods with dispersion agree on the sign, and span 0.42 eV, or 9% of r²SCAN+rVV10's value. RPBE, without dispersion, has the same sign as r²SCAN+rVV10."}, {"quantity": "reaction energy before anything leaves", "definition": "The energy of the path's end less that of the surface before the step.", "eV": {"r²SCAN+rVV10": 4.66, "HSE06-D3(BJ)": 4.98, "rev-vdW-DF2": 4.64, "RPBE": 4.49}, "agreement": "The slab's 3 methods with dispersion agree on the sign, and span 0.34 eV, or 7% of r²SCAN+rVV10's value. RPBE, without dispersion, has the same sign as r²SCAN+rVV10.", "zero_point_term_to_add_eV": {"r²SCAN+rVV10": -0.26}}, {"quantity": "desorption energy of what leaves", "definition": "The energy of the products apart less that of the path's end. It includes the surface's relaxation afterwards, and no barrier to it was searched for.", "eV": {"r²SCAN+rVV10": 0.11, "HSE06-D3(BJ)": 0.14, "rev-vdW-DF2": 0.08, "RPBE": -0.04}, "agreement": "The slab's 3 methods with dispersion agree on the sign, and span 0.06 eV, or 55% of r²SCAN+rVV10's value. RPBE, without dispersion, has the opposite sign to r²SCAN+rVV10.", "zero_point_term_to_add_eV": {"r²SCAN+rVV10": -0.07}}], "rate_constants": {"about": "log₁₀ of rates in s⁻¹ over one saddle at one site, by harmonic transition-state theory. Each takes its method's energies, and r²SCAN+rVV10's quantum vibrations of the atoms that the zero-point terms cover, with those under 50 cm⁻¹ raised to that. The spread is that of the methods with dispersion. It isn't the whole error, since tunnelling, other paths, anharmonic motion and the other atoms' entropy are left out. None is given where a barrier is too low for the theory, or from a molecule that the method binds by under 3kT. They haven't been checked against measurements, and aren't rates of growth or etching.", "tables": [{"of": "From the surface before the step over the saddle.", "rates": [{"celsius": 400, "log10_per_second": {"r²SCAN+rVV10": -21.6, "HSE06-D3(BJ)": -24.4, "rev-vdW-DF2": -20.8, "RPBE": -21.0}, "spread_in_decades": 3.6}, {"celsius": 550, "log10_per_second": {"r²SCAN+rVV10": -15.2, "HSE06-D3(BJ)": -17.5, "rev-vdW-DF2": -14.5, "RPBE": -14.7}, "spread_in_decades": 3.0}, {"celsius": 700, "log10_per_second": {"r²SCAN+rVV10": -10.7, "HSE06-D3(BJ)": -12.7, "rev-vdW-DF2": -10.2, "RPBE": -10.3}, "spread_in_decades": 2.5}]}]}, "notes": ["The search met a form of the surface 0.09 eV below the one that it began from, and energies count from the lower. A state that doesn't share that form may be too high by about as much."], "states": {"about": "All of these are r²SCAN+rVV10's, unless a key names another method. An atom's number is its place in the cell, and a bonded neighbour is any atom within about 1.3 times the sum of the covalent radii, which at a saddle can be a mere contact. Energies count from the surface before the step, with any arriving gas far away. An imaginary wavenumber is from DFT's curvature along a direction that the optimiser's model gave, so its size is a lower limit. Stiff vibrations are the harmonic ones above 1300 cm⁻¹, of the atoms around the reacting bonds alone. Atoms' moments are Hirshfeld's. A slab's gap and edges are those of the whole thin slab at its k-points, surface states and underside included, so they aren't the material's own. Those points omit Γ, so they can overstate even the slab's gap, and serve only to compare states. Where a molecule has no bound empty level, its LUMO is a state of its box. The dipole is the whole cell's, and is positive where its positive end is on top.", "in_order": [{"state": "the surface before the step", "is": "a minimum", "energy_eV": 0.0, "lengths_Å": {"H115–H113": 3.06, "O114–H115": 0.96, "N6–H113": 1.02}, "stiff_vibrations_per_cm": [3436, 3812], "bonded_neighbours_Å": {"N6": "H113 1.02, In26 2.16, In2 2.16, In27 2.18", "H113": "N6 1.02", "O114": "H115 0.96, In2 2.17, In3 2.28", "H115": "O114 0.96"}, "bader_charges_e": {"N6": -1.41, "H113": 0.34, "O114": -1.23, "H115": 0.56}, "gap_eV": {"r²SCAN+rVV10": 1.16, "HSE06-D3(BJ)": 1.78}, "band_edges_from_the_vacuum_eV": {"r²SCAN+rVV10": {"highest_filled": -5.13, "lowest_empty": -3.98}, "HSE06-D3(BJ)": {"highest_filled": -5.48, "lowest_empty": -3.69}}, "dipole_e_Å": 0.75}, {"state": "the path's start", "is": "a minimum", "energy_eV": 0.0, "lengths_Å": {"H115–H113": 3.05, "O114–H115": 0.96, "N6–H113": 1.02}}, {"state": "the saddle", "is": "a saddle", "energy_eV": 4.92, "lengths_Å": {"H115–H113": 0.86, "O114–H115": 1.47, "N6–H113": 2.13}, "angles_deg": {"O114–H115–H113": 159, "N6–H113–H115": 106}, "imaginary_wavenumber_per_cm": 653, "stiff_vibrations_per_cm": [2468], "bonded_neighbours_Å": {"N6": "In27 2.09, In26 2.11, In2 2.13", "H113": "H115 0.86", "O114": "In3 2.11, In2 2.12", "H115": "H113 0.86"}, "bader_charges_e": {"N6": -1.25, "H113": -0.17, "O114": -1.09, "H115": 0.23}, "moments_muB": {"cell": 0.0, "N7": 0.78, "N6": -0.57, "O114": -0.15}, "gap_eV": {"r²SCAN+rVV10": 0.89, "HSE06-D3(BJ)": 1.72}, "dipole_e_Å": 0.3}, {"state": "the path's end", "is": "a minimum", "energy_eV": 4.66, "lengths_Å": {"H115–H113": 0.75, "O114–H115": 2.37, "N6–H113": 3.17}, "stiff_vibrations_per_cm": [4247], "bonded_neighbours_Å": {"N6": "In27 2.11, In26 2.12, In2 2.18", "H113": "H115 0.75", "O114": "In3 2.06, In2 2.06", "H115": "H113 0.75"}, "bader_charges_e": {"N6": -1.14, "H113": -0.08, "O114": -1.15, "H115": 0.07}, "moments_muB": {"cell": -2.0, "N7": -0.79, "N6": -0.79}, "gap_eV": {"r²SCAN+rVV10": 0.87, "HSE06-D3(BJ)": 1.68}, "dipole_e_Å": 0.27}, {"state": "the surface after the step", "is": "a minimum", "bonded_neighbours_Å": {"N6": "In27 2.11, In26 2.12, In2 2.18", "O114": "In2 2.06, In3 2.06"}, "bader_charges_e": {"N6": -1.14, "O114": -1.14}, "moments_muB": {"cell": -2.0, "N7": -0.79, "N6": -0.79}, "gap_eV": {"r²SCAN+rVV10": 0.8, "HSE06-D3(BJ)": 1.62}, "band_edges_from_the_vacuum_eV": {"r²SCAN+rVV10": {"highest_filled": -5.6, "lowest_empty": -4.8}, "HSE06-D3(BJ)": {"highest_filled": -5.97, "lowest_empty": -4.34}}, "dipole_e_Å": 0.28}, {"state": "the leaving gas", "is": "a molecule of H₂", "lengths_Å": {"H115–H113": 0.74}, "stiff_vibrations_per_cm": [4432], "bonded_neighbours_Å": {"H113": "H115 0.74", "H115": "H113 0.74"}, "bader_charges_e": {"H113": 0.0, "H115": 0.0}, "homo_lumo_gap_eV": {"r²SCAN+rVV10": 10.91, "HSE06-D3(BJ)": 11.49}}]}, "structures": {"about": "Positions in Å of the reacting groups and the atoms that hold them, with the vacuum along +z. The slab is periodic in its plane, so two bonded atoms may be printed a cell apart. The minima and saddles are r²SCAN+rVV10's.", "the path's start": "In2 5.46 2.79 14.76; In3 8.69 2.94 14.77; N6 5.31 4.94 14.75; In26 3.50 5.66 13.83; In27 7.14 5.65 13.80; H113 5.34 5.26 15.72; O114 7.01 2.58 16.27; H115 7.00 3.09 17.09", "the saddle": "In2 5.51 2.78 14.84; In3 8.63 2.75 14.87; N6 5.30 4.89 14.62; In26 3.48 5.66 13.88; In27 7.05 5.66 13.76; H113 6.35 4.98 16.47; O114 7.07 2.80 16.28; H115 6.73 4.21 16.56", "the path's end": "In2 5.54 2.72 14.92; In3 8.61 2.72 14.92; N6 5.29 4.85 14.53; In26 3.46 5.66 13.84; In27 7.08 5.65 13.75; H113 6.80 5.67 17.20; O114 7.08 2.70 16.30; H115 6.89 4.94 17.03"}, "notes_on_the_results": {"doubts": ["On this path the group's O atom doesn't bond to the site that has lost its H. So the path's reaction energy, and any reverse barrier, are those of a form that lies well above the lowest product.", "As relaxed, the surface differs from the surface as it was built and described: it has gained 1 In–O bond.", "The total spin changes between the saddle and the path's end. The crossing between the spin states wasn't calculated, and may lie higher or slow the step.", "The program warned of the electronic state or energy of the path's end (changed order)."]}, "run_times": ["relaxations with the learned potential PET-MAD and D3(BJ) (115 atoms): 60 s on 8 vCPUs (Intel Xeon).", "search for the step's paths with the learned potential PET-MAD and D3(BJ) (115 atoms): 1,888 s on 16 vCPUs (Intel Xeon).", "r²SCAN+rVV10 relaxation in our DFT code, with the learned potential PET-MAD choosing the steps, 4 runs (113 to 115 atoms): 69 to 239 s each on 16 vCPUs (AMD EPYC, Intel Xeon).", "r²SCAN+rVV10 single point in our DFT code, with a search for lower electronic states, 11 runs (113 to 115 atoms): 162 to 1,522 s each on 16 vCPUs (AMD EPYC, AMD EPYC 9755, Intel Xeon, Intel Xeon 6975P-C, Intel Xeon Platinum 8488C).", "r²SCAN+rVV10 search for saddles and their ends in our DFT code, with the learned potential PET-MAD choosing the steps, 2 runs (115 atoms): 2,234 to 5,043 s each on 16 vCPUs (Intel Xeon).", "r²SCAN+rVV10 relaxation of a molecule in our DFT code, with the learned potential PET-MAD choosing the steps (2 atoms): 19 s on 8 vCPUs (Intel Xeon).", "r²SCAN+rVV10 single point of a molecule in our DFT code, with a search for lower electronic states (2 atoms): 51 s on 8 vCPUs (Intel Xeon).", "rev-vdW-DF2 single point of a molecule in our DFT code, with a search for lower electronic states (2 atoms): 13 s on 8 vCPUs (Intel Xeon).", "RPBE single point of a molecule in our DFT code, with a search for lower electronic states (2 atoms): 8 s on 8 vCPUs (Intel Xeon).", "HSE06-D3(BJ) single point of a molecule in our DFT code, with a search for lower electronic states (2 atoms): 13 s on 8 vCPUs (Intel Xeon).", "rev-vdW-DF2 single point in our DFT code, with a search for lower electronic states, 2 runs (113 to 115 atoms): 151 to 185 s each on 16 vCPUs (AMD EPYC).", "RPBE single point in our DFT code, with a search for lower electronic states, 2 runs (113 to 115 atoms): 154 to 229 s each on 16 vCPUs (AMD EPYC, Intel Xeon 6975P-C).", "HSE06-D3(BJ) single point in our DFT code, with a search for lower electronic states (115 atoms): 902 s on 16 vCPUs (AMD EPYC).", "rev-vdW-DF2 single points on 3 structures in our DFT code, with a search for lower electronic states (115 atoms): 596 s on 16 vCPUs (AMD EPYC).", "RPBE single points on 3 structures in our DFT code, with a search for lower electronic states (115 atoms): 992 s on 16 vCPUs (Intel Xeon).", "HSE06-D3(BJ) single points on 3 structures in our DFT code, with a search for lower electronic states (115 atoms): 1,526 s on 32 vCPUs (AMD EPYC).", "r²SCAN+rVV10 force constants by finite differences in our DFT code, 4 runs (113 to 115 atoms): 1,022 to 10,561 s each on 16 vCPUs (AMD EPYC, Intel Xeon).", "r²SCAN+rVV10 force constants by finite differences in our DFT code (2 atoms): 36 s on 8 vCPUs (Intel Xeon).", "search for the lowest product with the learned potential PET-MAD and D3(BJ) (115 atoms): 209 s on 16 vCPUs (AMD EPYC).", "HSE06-D3(BJ) single point in our DFT code, with a search for lower electronic states (113 atoms): 27 s on one H100."]}